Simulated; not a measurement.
{"formula": "La3PtSi2", "space_group": "Pnma", "property": "Bader charges", "method": {"name": "r²SCAN, with Bader's analysis of the density", "program": "our DFT code", "known_error": "In our tests on over 100 crystals, our DFT code's and VASP's mean charges of an element differed by 0.01 e in the median, and by about 0.3 e at most, in perchlorates, where our DFT code's match a calculation with all the electrons."}, "notes": ["Sites are numbered by element in the order of the structure's list, and are given only where an element's atoms differ by 0.05 e or more.", "A Bader charge is not an oxidation state: in a salt it's usually smaller, and in an alloy it also counts how the atoms share the space.", "Our own script averages the atoms' charges, and gives any maximum of the density on a bond between two like atoms of a non-metal or metalloid to those atoms.", "Electrons between the atoms, as in an electride, count as an atom's unless the density has a maximum there.", "The values leave out spin–orbit coupling."], "caution": "The crystal's structure or ground state is in some doubt; see the notes after the results.", "values": {"mean_charges_e": {"La": 1.38, "Pt": -1.62, "Si": -1.26}, "charges_of_unlike_sites_e": {"La1": 1.4, "La2": 1.35, "La3": 1.38, "Si1": -1.5, "Si2": -1.01}, "mean_basin_volumes_Å3": {"La": 25.2, "Pt": 26.7, "Si": 29.5}}, "structure": {"cell": {"a": 12.08, "b": 4.41, "c": 12.107}, "sites": [["La", "4c", 0.0621, 0.25, 0.1246], ["La", "4c", 0.2101, 0.25, 0.8061], ["La", "4c", 0.3831, 0.25, 0.0562], ["Pt", "4c", 0.1269, 0.25, 0.3667], ["Si", "4c", 0.302, 0.25, 0.4926], ["Si", "4c", 0.4713, 0.25, 0.811]], "relaxed_in": "r²SCAN", "starting_structure": "a calculated one from the Alexandria database"}, "ground_state": {"method": "r²SCAN", "program": "our DFT code", "energy_above_hull_meV_per_atom": 21, "magnetic_order": "ferromagnetic", "kind_of_order_is_decided_in_this_method": false}, "notes_on_the_results": {"notes": ["The remaining notes are on the crystal's structure and ground state.", "The magnetic order is undecided, since a rougher run with opposed spins, which are slight within the atomic spheres, ended near or below parallel spins and wasn't followed up. DFT often gives a metal weak moments that the real one lacks, so this one's may not be real."]}, "run_times": {"this_property": ["Our DFT code, r²SCAN single point with Bader charges, 2 runs (24 atoms, 144 k-points, spin-polarised): 2.8 to 3.2 min each on 16 vCPUs (Intel Xeon)."]}}